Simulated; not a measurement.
{"formula": "Rb2ThI4Cl2", "space_group": "C2/m", "property": "orbital make-up of the electronic states", "method": {"name": "r²SCAN+rVV10, with Löwdin's projections of the states", "program": "our DFT code", "known_error": "In our tests on 61 crystals, our DFT code and VASP agreed within 0.05 eV on a centre and 1 point on a share nine times in ten, but another choice of orbitals often changes a share by 10 to 60% of itself, and typically moves a centre by 0.1 eV, or by 0.3 for an early metal's d and 0.7 for a metal's p."}, "notes": ["Our DFT code projects the states on free atoms' orbitals, made orthogonal by Löwdin's method, and our own script averages over energy, so counts and shares are approximate.", "A shell's centre is the mean energy of the middle 80% of its filled states, over all its element's atoms, and its marks are the means around their 10% and 90% points. Its count includes its share of the bonds, so a formally empty shell has one too.", "Energies are from the valence-band top, and states are counted down to −12 eV, or −17 for Rb 4p, Th 6d, I 5p and Cl 3p. A shell may have gaps between its marks, so its centre is a mean and needn't be a level. Weight in a distant band can pull a mark far out, and the centre too.", "The shares of the highest filled and the lowest empty state are means over any states that are degenerate with them. Those within 0.3 eV can differ, since a flatter band nearby can outweigh that state.", "In reality the 5f states of Th are much changed by spin–orbit coupling and by correlation, which are left out, so their figures are only a rough guide.", "The rest of the states lies in shells that aren't named, such as most elements' outer s, or in no orbital, as between the atoms. Most metals' empty p shells aren't projected on, so their neighbours' counts and shares take in part of that weight.", "The d shell of Th is wide enough to take in part of the neighbours' states, so its weight in the filled states can be too high.", "The f shell of Th is empty in the free atom, so its count is mixed in from other states, and its weight in the filled states depends much on the projection.", "r²SCAN puts the empty f levels of Th too low, so their share of the lowest empty states can be too high.", "These states are calculated without spin–orbit coupling, which would split I 5p, Rb 4p, Th 5f and Th 6d.", "The remaining notes are on the crystal's structure and ground state.", "The gap of a halide in r²SCAN+rVV10 is typically 25 to 35% too narrow, by our tests.", "With spin–orbit coupling a gap in r²SCAN+rVV10 is usually too narrow, so it needn't be nearer the real one than the gap without."], "values": {"filled_shells": {"Rb 4p": {"electrons_per_atom": 6.0, "centre_eV": -9.9, "lower_mark_eV": -9.9, "upper_mark_eV": -9.8}, "Th 6d": {"electrons_per_atom": 2.2, "centre_eV": null, "lower_mark_eV": null, "upper_mark_eV": -1.1}, "Th 5f": {"electrons_per_atom": 0.6, "centre_eV": -1.2, "lower_mark_eV": -2.4, "upper_mark_eV": -0.3}, "I 5p": {"electrons_per_atom": 5.4, "centre_eV": -1.02, "lower_mark_eV": -2.2, "upper_mark_eV": -0.3}, "Cl 3p": {"electrons_per_atom": 5.4, "centre_eV": -2.28, "lower_mark_eV": -3.3, "upper_mark_eV": -1.1}}, "shares_within_0.3_eV_of_the_valence_band_top_percent": {"I 5p": 93, "Cl 3p": 3, "Th 5f": 2, "Th 6d": 1, "the rest": 1}, "shares_within_0.3_eV_of_the_conduction_band_bottom_percent": {"Th 5f": 82, "Th 6d": 10, "I 5p": 3, "the rest": 4}, "shares_of_the_highest_filled_state_percent": {"I 5p": 96, "Th 5f": 4}, "shares_of_the_lowest_empty_state_percent": {"Th 6d": 74, "I 5p": 12, "the rest": 14}}, "structure": {"cell": {"a": 13.223, "b": 8.474, "c": 6.537, "beta": 98.54}, "sites": [["Rb", "4i", 0.3425, 0, 0.7091], ["Th", "2a", 0, 0, 0], ["I", "8j", 0.1077, 0.2618, 0.7848], ["Cl", "4i", 0.1537, 0, 0.3069]], "relaxed_in": "r²SCAN+rVV10", "starting_structure": "a calculated one from the Alexandria database"}, "ground_state": {"method": "r²SCAN+rVV10", "program": "our DFT code", "energy_above_hull_meV_per_atom": 24, "magnetic_order": "none"}, "notes_on_the_results": {"notes": ["Part of Th 6d lies far down, among the s bands, which pull its lower mark down to −12.3 eV, and can pull its centre too, which comes out at −3.22 eV, so neither is given as a value.", "The highest energy at which Rb 4p holds most of the states is −9.78 eV, and the next band begins 6.35 eV above that."]}, "run_times": {"this_property": ["Our DFT code, r²SCAN+rVV10 single point with density of states (9 atoms, 4×4×4 k-mesh, 576-point k-mesh for the density of states): 50 s on 16 vCPUs (Intel Xeon)."]}}